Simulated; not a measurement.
{"formula": "AgAl5S8", "space_group": "F-43m", "property": "second-order optical susceptibility", "method": {"name": "r²SCAN perturbation theory to third order, for the electrons at low frequency with the ions held", "program": "The DFT code, with our own scripts for the figures over directions", "known_error": "In our tests on 17 crystals with gaps over 1.5 eV in r²SCAN, a main entry was typically 15% from the one measured with infrared light and at worst 3 times it, in NaNO₂, and small entries were far rougher."}, "notes": ["The response has local fields but no excitons, and keeps r²SCAN's own gap, which is about 2.0 eV on its k-mesh, though a mesh can miss the band edges.", "d is half of χ⁽²⁾, in Voigt's notation with x, y and z along a, b and c. Symmetry, and Kleinman's at low frequency, gives the entries that aren't listed, and all change sign in the inverted crystal.", "A powder's d is Kurtz and Perry's root mean square over orientations, which ignores phase matching. The largest d is a size, without its sign.", "A direction in square brackets is a lattice vector's.", "The remaining notes are on the crystal's structure and ground state.", "r²SCAN puts Cu's and Ag's filled d levels too high, so such a compound's gap is typically 0.6 to 1.1 eV too narrow, and can close."], "values": {"powder_d_pm_per_V": 3.31, "largest_d_with_pump_and_harmonic_polarised_alike_pm_per_V": 4.52, "light_polarised_for_that_d": "along [111]", "d_pm_per_V": {"d14": 3.91}, "refractive_index": 2.439, "miller_ratio_pm_per_V": 0.027}, "structure": {"cell": {"a": 10.12}, "sites": [["Ag", "4a", 0, 0, 0], ["Al", "4c", 0.25, 0.25, 0.25], ["Al", "16e", 0.6318, 0.6318, 0.6318], ["S", "16e", 0.3832, 0.3832, 0.3832], ["S", "16e", 0.8632, 0.8632, 0.8632]], "relaxed_in": "r²SCAN", "starting_structure": "a calculated one from the Materials Project"}, "ground_state": {"method": "r²SCAN", "program": "dft", "energy_above_hull_meV_per_atom": 27, "magnetic_order": "none"}, "notes_on_the_results": {"notes": ["Miller's ratio is the powder's d over the cube of the mean linear susceptibility. The run bounds its own numerical error at 0.03 pm/V in an entry of d."]}, "run_times": {"this_property": ["r²SCAN DFPT Raman tensors and χ⁽²⁾ with their ground state (14 atoms, 4×4×4 k-mesh, further k-points of its own for the field's response): 36 s on 16 vCPUs (Intel Xeon)."]}}